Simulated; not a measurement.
{"formula": "CaMgCdF6", "space_group": "P4_2nm", "property": "orbital make-up of the electronic states", "method": {"name": "r²SCAN, with Löwdin's projections of the states", "program": "our DFT code", "known_error": "In our tests on 61 crystals, our DFT code and VASP agreed within 0.05 eV on a centre and 1 point on a share nine times in ten, but another choice of orbitals often changes a share by 10 to 60% of itself, and typically moves a centre by 0.1 eV, or by 0.3 for an early metal's d and 0.7 for a metal's p."}, "notes": ["Our DFT code projects the states on free atoms' orbitals, made orthogonal by Löwdin's method, and our own script averages over energy, so counts and shares are approximate.", "A shell's centre is the mean energy of the middle 80% of its filled states, over all its element's atoms, and its marks are the means around their 10% and 90% points. Its count includes its share of the bonds, so a formally empty shell has one too.", "What a shell has below the lowest energy that is counted, as in the 2s bands of N, O and F, is left out, so its count can be short.", "In our tests against measurement (in arXiv:1505.05245 and arXiv:2007.11150), r²SCAN put the d states of Zn and Cd 1.6 to 3.2 eV too high.", "Energies are from the valence-band top, and states are counted down to −12 eV, or −17 for Cd 4d. A shell may have gaps between its marks, so its centre is a mean and needn't be a level. Weight in a distant band can pull a mark far out, and the centre too.", "The shares of the highest filled and the lowest empty state are means over any states that are degenerate with them. Those within 0.3 eV can differ, since a flatter band nearby can outweigh that state.", "The empty d shell of Ca is projected on for the shares, and not for the counts.", "The d shell of Ca is wide enough to take in part of the neighbours' states, so its weight in the filled states can be too high.", "The remaining notes are on the crystal's structure and ground state.", "The gap of a halide in r²SCAN is typically 25 to 35% too narrow, by our tests."], "caution": "Some of these results are doubtful; see the notes after them.", "structure": {"cell": {"a": 4.977, "c": 10.057}, "sites": [["Ca", "2a", 0, 0, 0], ["Mg", "2a", 0, 0, 0.3342], ["Cd", "2a", 0, 0, 0.6686], ["F", "4c", 0.1845, 0.1845, 0.4859], ["F", "4c", 0.1867, 0.1867, 0.1834], ["F", "4c", 0.2157, 0.2157, 0.8334]], "relaxed_in": "r²SCAN", "starting_structure": "a calculated one from the Alexandria database"}, "values": {"filled_shells": {"Cd 4d": {"electrons_per_atom": 10.0, "centre_eV": -4.5, "lower_mark_eV": -5.0, "upper_mark_eV": -1.9}, "F 2p": {"electrons_per_atom": 5.8, "centre_eV": -1.47, "lower_mark_eV": -3.0, "upper_mark_eV": -0.4}}, "shares_within_0.3_eV_of_the_valence_band_top_percent": {"F 2p": 82, "Cd 4d": 16, "the rest": 1}, "shares_within_0.3_eV_of_the_conduction_band_bottom_percent": {"F 2p": 7, "the rest": 93}, "shares_of_the_highest_filled_state_percent": {"F 2p": 81, "Cd 4d": 18, "the rest": 1}, "shares_of_the_lowest_empty_state_percent": {"F 2p": 5, "the rest": 95}}, "ground_state": {"method": "r²SCAN", "program": "our DFT code", "energy_above_hull_meV_per_atom": 56, "magnetic_order": "none"}, "notes_on_the_results": {"notes": ["The rest of the states lies in shells that aren't named, such as most elements' outer s, or in no orbital, as between the atoms. At the conduction-band bottom it is so large that the named shells are a poor description. Most metals' empty p shells aren't projected on, so their neighbours' counts and shares take in part of that weight."]}, "run_times": {"this_property": ["Our DFT code, r²SCAN single point with density of states, 2 runs (18 atoms, 75 k-points, 726-point k-mesh for the density of states): 32 to 35 s each on 16 vCPUs (Intel Xeon).", "Of these, the runs added for the analysis of the shells (methods run: r²SCAN) used 8.5 vCPU-minutes.", "Of these, the runs added for the analysis of the band edges (methods run: r²SCAN) used 9.3 vCPU-minutes.", "A calculation may also rest on runs that weren't added for it."]}}